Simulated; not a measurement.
{"formula": "UCoAl4", "space_group": "P-62m", "property": "vacancy", "of": {"defect": "U vacancy", "charge": 0}, "method": {"name": "r²SCAN supercell, relaxed in a fixed cell", "program": "dft", "known_error": "In 25 pure metals the vacancy's energy was 0.3 eV from the measured one on average and up to 1.1 eV off; no alloy or metallic compound was checked, and of magnetic compounds only two oxides, whose O vacancies were 0.3 and 0.9 eV too high."}, "notes": ["It is in an antiferromagnetic supercell of 108 atoms that repeats every 12.3 Å.", "In the compound the chemical potential of U is at most its element's, and wherever it is lower, the vacancy costs less by as much.", "The values leave out spin–orbit coupling.", "The remaining notes are on the crystal's structure and ground state.", "r²SCAN puts the magnetic metals Cr, Fe and Co too low in energy beside many of their compounds, so one that has been made can seem unstable, most of all where that element is among its competing phases.", "A partly filled 5f shell has several states in r²SCAN, and a calculation can end in one that is up to 0.1 eV per atom above the lowest, with another gap and another ranking of the magnetic orders. In our tests, r²SCAN's volumes for metals with moments on uranium ran from 4% too small to 7% too large.", "DFT can miss strong correlation in the 5f bands of uranium, so the real states at the Fermi level may be quite different.", "r²SCAN can give a metal moments that are too large, or that the real one lacks, and can choose the wrong order."], "caution": "Some of these results are doubtful; see the notes after them.", "structure": {"cell": {"a": 9.13, "c": 4.103}, "sites": [["U", "3f", 0.4062, 0, 0], ["Co", "1a", 0, 0, 0], ["Co", "2c", "1/3", "2/3", 0], ["Al", "3f", 0.7446, 0, 0], ["Al", "3g", 0.1663, 0, 0.5], ["Al", "6k", 0.1845, 0.7039, 0.5]], "relaxed_in": "r²SCAN", "starting_structure": "a measured one from the Crystallography Open Database"}, "values": {"formation_energy_with_its_atom_put_in_its_element_eV": 2.75, "the_same_with_no_atom_moved_eV": 3.01, "element_as": "α-U (space group Cmcm)", "change_of_net_moment_muB": 2.6}, "ground_state": {"method": "r²SCAN", "program": "dft", "energy_above_hull_meV_per_atom": 25, "magnetic_order": "antiferromagnetic"}, "notes_on_the_results": {"notes": ["Relaxing moves the nearest atoms: 2 Co by 0.07 Å outwards; 13 Al by between 0.19 Å inwards and 0.03 Å outwards.", "The vacancy is set against the supercell relaxed without it, which lies 0.14 eV under the undistorted crystal. A learned potential (PET-OMat) gave DFT its first guess, and found no other low minimum by pushing the atoms around this vacancy.", "The supercell may have ended in another state of the 5f electrons than the perfect crystal, which would shift this energy.", "The remaining notes are on the crystal's structure and ground state.", "The ground state's moments on uranium are the spins alone, without the orbital moments that spin–orbit coupling brings. The real moments on uranium, and their order, may be quite different, and in many such metals they vanish."]}, "run_times": {"this_property": ["The learned potential PET-OMat, relaxations of a supercell with a vacancy (107 atoms, 1 defect position): 91 s on 16 vCPUs (AMD EPYC).", "r²SCAN relaxation in a fixed cell, with its SCF unconverged (107 atoms, 3×3×3 k-mesh, spin-polarised): 50 min on 16 vCPUs (Intel Xeon).", "r²SCAN relaxation in a fixed cell (107 atoms, 3×3×3 k-mesh, spin-polarised, 7 steps): 3.0 h on 32 vCPUs (AMD EPYC).", "r²SCAN relaxation in a fixed cell (108 atoms, 3×3×3 k-mesh, spin-polarised, 5 steps): 2.5 h on 16 vCPUs (AMD EPYC).", "r²SCAN single point, 2 runs (36 atoms, spin-polarised): 60 s (81 k-points) and 5.2 min (324 k-points) on 16 vCPUs.", "r²SCAN single point, 3 runs (spin-polarised): from 75 min (107 atoms, 108 k-points) to 3.0 h (107 atoms, 3×3×3 k-mesh) on 32 vCPUs, summing to 6.0 h.", "r²SCAN single point, with its SCF unconverged (107 atoms, 3×3×3 k-mesh, spin-polarised): 1.8 h on 16 vCPUs (AMD EPYC).", "Together these used 372 vCPU-hours.", "Its runs, timed or not, include those on the perfect crystal, but not any shared ones behind its element's energy."]}}